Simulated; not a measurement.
{"formula": "Na2TlIrCl8", "space_group": "P2/m", "property": "effective masses", "method": {"name": "r²SCAN+rVV10 without spin–orbit coupling or phonons, as the bare bands' conductivity masses, averaged over each edge's carriers at 300 K", "program": "The DFT code and BoltzTraP2 26.3.1"}, "notes": ["A carrier's mass is the harmonic mean over directions.", "The distance to the next band is the least at one k-point, among the states within 0.1 eV of the edge.", "Spin–orbit coupling on its heavy atoms can change the masses markedly.", "Values are capped at 50 mₑ. A heavier mass is only rough, and the interpolation's noise can make it far too light.", "Coordinates of k are in the reciprocal axes of the conventional cell."], "caution": "Some of these results are doubtful; see the notes after them.", "structure": {"cell": {"a": 5.949, "b": 7.748, "c": 6.281, "beta": 92.81}, "sites": [["Na", "2i", 0, 0.2639, 0], ["Tl", "1g", 0.5, 0, 0.5], ["Ir", "1h", 0.5, 0.5, 0.5], ["Cl", "2m", 0.2427, 0, 0.165], ["Cl", "2n", 0.273, 0.5, 0.1828], ["Cl", "4o", 0.2775, 0.2812, 0.6376]], "relaxed_in": "r²SCAN+rVV10", "starting_structure": "a calculated one from the Alexandria database"}, "values": {"electron_mass_mₑ": 1.3, "electron_masses_by_direction_mₑ": {"along [101]": 0.59, "along b": 1.9, "at 3° from [10−1]": 22}, "electron_density_of_states_mass_mₑ": 3.4, "effective_density_of_conduction_states_at_300_K_per_cm3": 1.6e+20, "conduction_bottom_at": "near k = (0.19, 0.5, −0.21)", "distance_to_the_next_conduction_band_eV": 1.09, "hole_mass_mₑ": 4.6, "hole_masses_by_direction_mₑ": {"at 7° from c": 2.0, "at 7° from the normal to the bc plane": 7.0, "along b": "over 50"}, "hole_density_of_states_mass_mₑ": 7.3, "effective_density_of_valence_states_at_300_K_per_cm3": 4.9e+20, "valence_top_at": "zone-boundary point k = (0.5, 0.5, −0.5)", "distance_to_the_next_valence_band_eV": 0.18}, "ground_state": {"method": "r²SCAN+rVV10", "program": "dft", "energy_above_hull_meV_per_atom": 58, "magnetic_order": "none"}, "notes_on_the_results": {"notes": ["Holes, whose edge lies at the zone-boundary point k = (0.5, 0.5, −0.5): 1.96 mₑ at 7° from c, 6.96 at 7° from the normal to the bc plane and over 250 along b, with a harmonic mean of 4.56. Their density-of-states mass, with all bands and valleys, is 7.29 mₑ. At the edge's own wavevector, the next band lies 0.50 eV lower. Among the states within 0.1 eV of the edge, that vertical distance falls to about 0.18 eV.", "HSE06 puts the conduction bottom at Γ, so the electrons' masses may differ from these.", "The gap of these bands, 0.94 eV, is well under HSE06's with spin–orbit coupling, 1.74, so their edges may be other states than the real ones, or have other shapes.", "The remaining notes are on the crystal's structure and ground state.", "In our tests on compounds of Rh, Ir, Pd, Pt or Au with oxygen or a halogen, so narrow a gap in r²SCAN+rVV10 was typically 45 to 65% narrower than HSE06's, which may itself be too wide."], "on_the_method": {"known_error": "We have no test on bands as narrow as its holes', whose masses depend strongly on the functional, and whose real carriers often hop as small polarons."}}, "run_times": {"this_property": ["r²SCAN+rVV10 single point with band energies, 5 runs (12 atoms, 90 k-points): from 10 s (bands at 65 k-points) to 24 s (bands at 320 k-points) on 16 vCPUs, summing to 79 s.", "r²SCAN+rVV10 single point with band energies (12 atoms, 90 k-points, bands at 1 k-point): 20 s on 4 vCPUs (Intel Xeon).", "BoltzTraP2, band interpolation and Boltzmann transport (12 atoms, 3 bands, 577 irreducible k-points): 6 s on 4 vCPUs (AMD EPYC).", "Together these used 23 vCPU-minutes."]}}